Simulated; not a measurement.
{"formula": "Sc5RuCu4", "space_group": "P4/mmm", "property": "Bader charges", "method": {"name": "r²SCAN, with Bader's analysis of the density", "program": "our DFT code", "known_error": "In our tests on over 100 crystals, our DFT code's and VASP's mean charges of an element differed by 0.01 e in the median, and by about 0.3 e at most, in perchlorates, where our DFT code's match a calculation with all the electrons."}, "notes": ["Sites are numbered by element in the order of the structure's list, and are given only where an element's atoms differ by 0.05 e or more.", "A Bader charge is not an oxidation state: in a salt it's usually smaller, and in an alloy it also counts how the atoms share the space.", "Our own script averages the atoms' charges, and gives any maximum of the density on a bond between two like atoms of a non-metal or metalloid to those atoms.", "Electrons between the atoms, as in an electride, count as an atom's unless the density has a maximum there."], "structure": {"cell": {"a": 3.229, "c": 16.137}, "sites": [["Sc", "1a", 0, 0, 0], ["Sc", "2g", 0, 0, 0.2009], ["Sc", "2g", 0, 0, 0.4045], ["Ru", "1d", 0.5, 0.5, 0.5], ["Cu", "2h", 0.5, 0.5, 0.0996], ["Cu", "2h", 0.5, 0.5, 0.3015]], "relaxed_in": "r²SCAN", "starting_structure": "a calculated one from the Alexandria database"}, "values": {"mean_charges_e": {"Sc": 1.49, "Ru": -1.75, "Cu": -1.43}, "charges_of_unlike_sites_e": {"Cu1": -1.48, "Cu2": -1.37}, "mean_basin_volumes_Å3": {"Sc": 11.3, "Ru": 24.0, "Cu": 22.0}}, "ground_state": {"method": "r²SCAN", "program": "our DFT code", "energy_above_hull_meV_per_atom": 2, "magnetic_order": "none"}, "run_times": {"this_property": ["Our DFT code, r²SCAN single point with Bader charges (10 atoms, 512 k-points): 30 s on 4 vCPUs (AMD EPYC)."]}}